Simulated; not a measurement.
{"material": "amorphous SiO₂", "defect": "Al in place of Si", "method": "These results are calculated by density functional theory, in the hybrid HSE06 unless a key names another functional. The film is modelled by 6 periodic cells, with no surface, which were chosen from 12 for a low energy, a wide gap and few dangling bonds. First the learned potential PET-MAD-S 1.6 quenched them from the melt at about 80 K/ps, with springs to keep hot anions from pairing. r²SCAN then aged each by keeping whichever of over 100 local disturbances lowered it, and r²SCAN+rVV10 relaxed it to zero stress. Plain r²SCAN then relaxed its atoms once more. Each site is a random Si atom of a cell. The film only relaxes about the defect, and isn't melted or annealed with it, so an impurity that was there during growth may be bonded otherwise. Our plane-wave PAW DFT code relaxed each charge at fixed volume and spin, first in r²SCAN (500 eV) from distorted starts and from the neighbouring charges' structures, and then in HSE06 (450 eV) from the best of those, at the k-point (¼, ¼, ¼), with Γ too for the band edges. Spin–orbit coupling and zero-point motion are left out. Charged cells have Kumagai and Oba's correction, and vertical levels that of Gake et al., both in our own code, with the film's dielectric constants from perturbation theory in r²SCAN, at Γ in one to three of its cells.", "known_error": "In our tests, mostly on vacancies, H and main-group guests in oxides and nitrides, a site's thermodynamic level in HSE06 moved by 0.05 eV in VASP at the same structures (root mean square), by 0.2 in a cell four times as large, and by 0.2 with 60% more starts, which moved a mean of six sites by 0.1. Most hardly moved, and a few by 1 eV or more. Those starts moved HSE06's vertical levels by 0.4 eV, and formation energies in both HSE06 and r²SCAN by 0.2, apart from two sites in Si₃N₄. Where we compared them, HSE06's gaps of such cells lay from about 1.5 eV under measured ones (SiO₂ and AlN) to about 1 over (Nb₂O₅), so whether a level near an edge is in a real film's gap isn't settled.", "check_against_measurements": "In HSE06, eleven vertical levels in amorphous oxides were 0.9 eV from measured absorption, photoemission and detrapping energies (root mean square), which misses our bar of 0.6, though an absorption also has the attraction that these leave out. The error in a change was 1.2 eV, against 2.1 for predicting none. HSE06's thermodynamic levels in two silicate glasses failed against redox potentials in melts: under 80% of pairs were in order, and changes were worse than predicting none. A melt compensates each charge and these cells don't, and the errors follow the defect's charge, by about 1 eV for each unit.", "warnings": ["Some of these results are doubtful; see the notes after them."], "definitions": "A level is the Fermi level at which two relaxed charges are equal in energy, whatever barrier lies between them. A vertical level keeps the atoms of its first charge, and has no attraction between electron and hole. Each method's edges are its own highest filled and lowest empty levels of the same cell with nothing added. They can be tail states, and they and the film's own traps can lie on the miscoordinated atoms that a fast quench leaves. U is the level at which a charge gains an electron less that at which it loses one. It is given only at sites where every carrier is on or beside the defect, and the spin on the Al changes in both steps with no bond between anions made or broken, so its mean needn't be the difference of the mean levels. A carrier counts as spread if under about half of it lies in a sphere of 15 atoms' volume. So small a cell can't hold a shallow, hydrogen-like state. A state with no unpaired electron is spin-restricted. Each method has its own state of each charge, which is the lowest that it found, except that one with a spread carrier has to be 0.7 eV lower to count, and one with a carrier trapped elsewhere 0.5 eV. Charges that weren't tried can be lower, as the film itself can trap further carriers. A bond is any contact within 0.45 Å of the covalent radii's sum that no third atom bridges at over 80°. Formation energies have the Fermi level at the method's own valence edge, and exchange atoms with fcc Al and Si. They leave out what the glass itself gained, where undoing the defect shows a gain. If the Al held all the change, its formal valence would be the charge plus 4. An atom's spin or share is that in its Voronoi cell.", "charges_tried": ["0", "−1"], "site": "2 of 6", "place_angstrom": [4.12, 8.26, 4.99], "bonds_of_the_Si_that_was_there_in_r2scan": "O at 1.60, O at 1.61, O at 1.62, O at 1.63 Å", "the_host_cells_atoms_by_number_of_bonds_in_r2scan": {"O": {"2": 72}, "Si": {"4": 36}}, "structure_before_relaxing_made_from_the_r2scan_host": {"lattice_angstrom": [[11.727, 0.015, -0.007], [0.015, 11.403, 0.171], [-0.007, 0.171, 11.573]], "positions_angstrom": {"O1": [3.82, 2.45, 1.67], "O2": [4.86, 1.62, 11.24], "O3": [5.85, 9.45, 1.54], "O4": [7.17, 10.68, 3.38], "O5": [0.85, 3.22, 7.81], "O6": [8.36, 8.76, 2.03], "O7": [6.43, 3.31, 5.99], "O8": [9.11, 4.17, 11.43], "O9": [11.18, 3.27, 10.03], "O10": [3.22, 9.47, 1.35], "O11": [8.32, 3.77, 4.19], "O12": [1.16, 5.36, 11.24], "O13": [7.91, 1.78, 7.53], "O14": [8.79, 6.46, 0.84], "O15": [11.63, 5.28, 2.88], "O16": [5.78, 6.83, 11.23], "O17": [3.09, 5.37, 9.44], "O18": [7.32, 2.04, 10.7], "O19": [3.64, 5.29, 0.4], "O20": [8.17, 5.28, 6.36], "O21": [9.35, 11.15, 6.89], "O22": [2.46, 0.52, 0.26], "O23": [4.16, 6.84, 4.23], "O24": [1.59, 3.27, 2.78], "O25": [9.71, 1.6, 11.51], "O26": [4.35, 0.02, 2.32], "O27": [10.11, 4.2, 7.78], "O28": [1.82, 3.36, 5.32], "O29": [9.74, 2.1, 5.67], "O30": [3.39, 2.97, 7.4], "O31": [10.5, 1.63, 8.13], "O32": [2.71, 7.66, 7.98], "O33": [7.91, 6.12, 9.99], "O34": [2.26, 5.29, 6.94], "O35": [10.15, 9.5, 11.03], "O36": [11.37, 3.28, 1.02], "O37": [10.45, 6.17, 10.46], "O38": [9.48, 6.71, 3.33], "O39": [6.07, 1.78, 3.05], "O40": [0.41, 8.67, 6.94], "O41": [2.91, 10.07, 10.35], "O42": [8.49, 11.21, 10.05], "O43": [2.39, 10.21, 7.74], "O44": [5.48, 5.63, 2.1], "O45": [10.49, 5.0, 5.21], "O46": [3.56, 0.79, 8.89], "O47": [9.61, 8.83, 5.98], "O48": [8.69, 1.38, 3.32], "O49": [3.83, 4.37, 3.79], "O50": [10.86, 8.05, 1.54], "O51": [5.88, 4.16, 11.47], "O52": [2.65, 8.63, 5.55], "O53": [0.72, 6.24, 8.84], "O54": [0.58, 7.9, 10.9], "O55": [0.8, 9.96, 0.5], "O56": [4.88, 9.89, 8.46], "O57": [7.2, 9.56, 7.13], "O58": [11.51, 7.32, 4.8], "O59": [6.25, 5.4, 4.52], "O60": [7.83, 11.16, 0.94], "O61": [7.63, 8.71, 10.56], "O62": [7.03, 0.81, 5.27], "O63": [10.34, 6.71, 7.13], "O64": [10.8, 2.86, 3.47], "O65": [5.33, 1.24, 7.14], "O66": [3.54, 1.84, 4.09], "O67": [5.32, 2.93, 9.14], "O68": [4.46, 9.29, 3.81], "O69": [5.12, 8.33, 6.26], "O70": [9.31, 9.15, 8.58], "O71": [6.15, 7.63, 8.66], "O72": [2.7, 3.19, 10.94], "Si73": [8.33, 0.85, 11.11], "Si74": [0.28, 6.41, 10.38], "Si75": [0.06, 3.68, 2.53], "Si76": [5.88, 2.74, 10.65], "Si77": [4.47, 9.85, 2.3], "Si78": [10.8, 6.07, 4.03], "Si79": [5.82, 8.86, 7.63], "Si80": [11.47, 8.79, 0.22], "Si81": [9.37, 1.3, 7.03], "Si82": [6.67, 1.8, 6.49], "Si83": [3.46, 10.57, 8.91], "Si84": [10.33, 3.1, 11.4], "Si85": [8.88, 9.63, 10.06], "Si86": [6.84, 7.34, 10.1], "Si87": [11.11, 3.1, 8.43], "Si88": [3.4, 1.83, 0.23], "Si89": [8.82, 9.66, 7.13], "Si90": [2.02, 8.8, 7.04], "Si91": [7.33, 9.98, 1.93], "Si92": [4.92, 5.55, 3.63], "Si93": [2.36, 10.31, 0.25], "Si94": [10.93, 7.91, 6.2], "Si95": [4.49, 1.52, 2.82], "Si96": [7.23, 0.81, 3.68], "Si97": [7.3, 4.45, 5.26], "Si98": [9.41, 2.56, 4.17], "Si99": [9.04, 5.75, 11.09], "Si100": [2.69, 3.24, 3.97], "Si101": [2.24, 6.15, 8.3], "Si102": [2.64, 4.81, 10.9], "Si103": [4.38, 2.0, 8.19], "Si104": [9.36, 7.51, 1.93], "Si105": [5.25, 5.38, 0.51], "Si106": [9.77, 5.28, 6.65], "Si107": [2.07, 3.68, 6.87], "Al108": [4.12, 8.26, 4.99]}}, "gap_in_hse06_ev": 7.51, "gap_in_r2scan_ev": 6.36, "levels": [{"charges": "0/−1", "above_valence_edge_in_hse06_ev": 2.0, "below_conduction_edge_in_hse06_ev": 5.51, "above_valence_edge_in_r2scan_ev": 1.27, "notes_on_hse06": ["Here the spin changes on the atoms beside the Al, and hardly on the Al itself."]}], "vertical_levels": [{"from_charge": "0", "to_charge": "−1", "above_valence_edge_in_hse06_ev": 3.83, "below_conduction_edge_in_hse06_ev": 3.68}, {"from_charge": "−1", "to_charge": "0", "above_valence_edge_in_hse06_ev": 0.75, "below_conduction_edge_in_hse06_ev": 6.76}], "states_in_hse06": [{"charge": "0", "unpaired_electrons": 1, "carriers": "on or beside the defect", "lowest_of_the_charges_tried_at_fermi_levels": "below 2.00 eV", "formation_energy_in_r2scan_ev": 2.3, "bonds_of_the_added_Al": "O at 1.70, O at 1.70, O at 1.75, O at 1.80 Å", "atoms_with_most_spin": [{"atom": "O23", "spin": 0.54, "from_the_added_atom_angstrom": 1.8, "bonds": "Si at 1.65, Al at 1.80 Å"}, {"atom": "O68", "spin": 0.39, "from_the_added_atom_angstrom": 1.7, "bonds": "Si at 1.62, Al at 1.75 Å"}], "unpaired_electrons_tried_in_either_method": [1], "starts": {"HSE06": 3, "r²SCAN": 9}, "largest_force_ev_per_angstrom": 0.02, "relaxed_positions_of_atoms_that_moved_over_0.15_angstrom": {"O1": [3.73, 2.24, 1.71], "O3": [5.88, 9.66, 1.35], "O10": [3.27, 9.41, 1.22], "O23": [4.05, 6.79, 3.91], "O26": [4.19, -0.21, 2.64], "O39": [5.97, 1.64, 3.0], "O44": [5.62, 5.48, 2.05], "O52": [2.55, 8.76, 5.5], "O54": [0.65, 7.85, 11.05], "O60": [8.01, 11.17, 0.98], "O68": [4.69, 8.83, 3.51], "O69": [5.17, 8.21, 6.35], "Si77": [4.5, 9.75, 2.19], "Si95": [4.38, 1.35, 2.89]}}, {"charge": "−1", "unpaired_electrons": 0, "lowest_of_the_charges_tried_at_fermi_levels": "above 2.00 eV", "formation_energy_in_r2scan_ev": 3.57, "correction_included_in_hse06_ev": 0.45, "bonds_of_the_added_Al": "O at 1.72, O at 1.73, O at 1.74, O at 1.75 Å", "unpaired_electrons_tried_in_either_method": [0], "starts": {"HSE06": 1, "r²SCAN": 7}, "largest_force_ev_per_angstrom": 0.026, "relaxed_positions_of_atoms_that_moved_over_0.15_angstrom": {"O23": [4.14, 6.8, 3.99], "O26": [4.42, 0.07, 2.1], "O44": [5.56, 5.44, 2.08], "O52": [2.49, 8.67, 5.53]}}], "notes_on_the_results": {"warnings": ["HSE06 often shares a hole between two O in silica, as at five of our six sites of Al there, where spin resonance finds it on one."]}}